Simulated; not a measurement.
{"formula": "WO2", "space_group": "P4_2/mnm", "property": "core-level binding energy in X-ray photoemission", "of": {"line": "W 4f7/2"}, "method": {"name": "r²SCAN+U (U = 3 eV on W) without the valence electrons' spin–orbit coupling, with a core electron lifted to the Fermi level on one atom in a supercell of 48 atoms, and the valence electrons relaxed (ΔSCF)", "program": "dft", "known_error": "We have set no line with a U against a measurement. Without one, r²SCAN's own energies in crystals with a gap were usually too high, by up to 1.3 eV for a 1s line and 3.8 for others."}, "notes": ["Whether the hole leaves its atom in the same spin state wasn't checked.", "The energies are the calculation's own, with no measured line to set their scale. In the supercell, the DFT code's search for a lower state of the electrons was off. Satellites, vibrations and surfaces are left out.", "The remaining notes are on the crystal's structure and ground state.", "The magnetic orders were compared without spin–orbit coupling, which is strong on W, and can change which is lowest.", "r²SCAN+U can choose the wrong magnetic order, or give one to a crystal that really has none."], "caution": "Some of these results are doubtful; see the notes after them.", "structure": {"cell": {"a": 4.649, "c": 3.243}, "sites": [["W", "2a", 0, 0, 0], ["O", "4f", 0.3038, 0.3038, 0]], "relaxed_in": "r²SCAN+U (U = 3 eV on W)", "starting_structure": "a calculated one from the Materials Project"}, "values": {"binding_energy_from_the_fermi_level_eV": 32.71, "counted_from": "the Fermi level"}, "ground_state": {"method": "r²SCAN+U", "program": "dft", "energy_above_hull_meV_per_atom": 0, "magnetic_order": "ferromagnetic"}, "notes_on_the_results": {"notes": ["The crystal has few states at the Fermi level, so the lifted electron may raise that level in the supercell, and the energy with it. In r²SCAN such crystals' lines lay up to 0.8 eV above those with the electron taken out.", "The spins were started in the crystal's ferromagnetic order. The calculated moment on W, if it is real, would split the line into a multiplet. The hole's spin is lined up with it in the cheaper way, and only that one energy is given.", "A magnetic oxide or halide that has no gap here may be a false metal, whose orbitals can rearrange throughout the supercell once the hole lowers the symmetry, and so make the hole too cheap. A cell of 24 atoms gives the same cost within 0.1 eV, which shows no sign of such a rearrangement. It doesn't tell whether the real crystal has a gap.", "The remaining notes are on the crystal's structure and ground state.", "One compound that might be among its lowest competing phases, W₈O₂₁ (from the Materials Project, space group Pbam, with 116 atoms in its primitive cell), went uncalculated, so the energy above the hull may be too low.", "The lowest calculated mixture of competing phases rests on the fitted energy of W, with which that metal's compounds are usually off by 0.1 eV for each of its atoms, and seldom by over 0.3. Alloys and other metal-rich compounds of W are left out in r²SCAN+U, and one of them might lower the mixture.", "The gap depends on the magnetic order: on the k-points of the final runs in r²SCAN+U, an order with opposed spins at +19.4 meV per W has a gap of about 0.6 eV, where the given order has none.", "The crystal comes out as a metal with its U, which suits insulators: a U favours moments, and an order of charges or orbitals that would open a gap can be missed.", "A U works against bonds between atoms of Mo or W, and favours moments in their place: in our tests with r²SCAN, it removed the pairs of MoO₂'s measured structure, and took the real La₂Mo₂O₇ from 9 to 67 meV per atom above the hull. Here such atoms have moments and lie near enough to bond, so those moments, the structure and any gap may be false, and the crystal may seem more stable than it is."]}, "run_times": {"this_property": ["r²SCAN+U single point, 2 runs (6 atoms, spin-polarised): 5 s (300 k-points) and 7 s (600 k-points) on 4 vCPUs (AMD EPYC).", "r²SCAN+U ΔSCF core-level binding energy from a ground state and a core-hole run, 2 runs (75 k-points, spin-polarised): 32 s (24 atoms) and 1.9 min (48 atoms) on 16 vCPUs (AMD EPYC).", "r²SCAN single point (6 atoms, 600 k-points, spin-polarised): 9 s on 4 vCPUs (AMD EPYC).", "r²SCAN ΔSCF core-level binding energy from a ground state and a core-hole run, with its SCF unconverged (48 atoms, 75 k-points, spin-polarised): 6.7 min on 16 vCPUs (Intel Xeon).", "Together these used 2.5 vCPU-hours."]}}